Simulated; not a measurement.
{"formula": "La2RhPt3Al4", "space_group": "P-4m2", "property": "orbital make-up of the electronic states", "method": {"name": "r²SCAN, with Löwdin's projections of the states", "program": "our DFT code", "known_error": "In our tests on 61 crystals, our DFT code and VASP agreed within 0.05 eV on a centre and 1 point on a share nine times in ten, but another choice of orbitals often changes a share by 10 to 60% of itself, and typically moves a centre by 0.1 eV, or by 0.3 for an early metal's d and 0.7 for a metal's p."}, "notes": ["Our DFT code projects the states on free atoms' orbitals, made orthogonal by Löwdin's method, and our own script averages over energy, so counts and shares are approximate.", "A shell's centre is the mean energy of the middle 80% of its filled states, over all its element's atoms, and its marks are the means around their 10% and 90% points. Its count includes its share of the bonds, so a formally empty shell has one too.", "Energies are from the Fermi level, and states are counted down to −12 eV, or −17 for La 5d and Al 3p. A shell may have gaps between its marks, so its centre is a mean and needn't be a level. Weight in a distant band can pull a mark far out, and the centre too.", "Densities of states are of both spins, and are converged to about 5%, except beside narrow peaks and in dips. Those at the Fermi level are averaged over about 0.1 eV, so beside a steep edge they take in its tail.", "The rest of the states lies in shells that aren't named, such as most elements' outer s, or in no orbital, as between the atoms. Most metals' empty p shells aren't projected on, so their neighbours' counts and shares take in part of that weight.", "The d shell of La is wide enough to take in part of the neighbours' states, so its weight in the filled states and at the Fermi level can be too high.", "The f shell of La is empty in the free atom, so its count is mixed in from other states, and its weight in the filled states and at the Fermi level depends much on the projection.", "These states are calculated without spin–orbit coupling, which would split Pt 5d."], "structure": {"cell": {"a": 4.31, "c": 10.357}, "sites": [["La", "2g", 0, 0.5, 0.2482], ["Rh", "1a", 0, 0, 0], ["Pt", "1b", 0.5, 0.5, 0], ["Pt", "2g", 0, 0.5, 0.6332], ["Al", "1c", 0.5, 0.5, 0.5], ["Al", "1d", 0, 0, 0.5], ["Al", "2g", 0, 0.5, 0.8777]], "relaxed_in": "r²SCAN", "starting_structure": "a calculated one from the Alexandria database"}, "values": {"filled_shells": {"La 5d": {"electrons_per_atom": 2.1, "centre_eV": -2.69, "lower_mark_eV": -6.4, "upper_mark_eV": -0.2}, "La 4f": {"electrons_per_atom": 0.2, "centre_eV": -2.16, "lower_mark_eV": -4.9, "upper_mark_eV": -0.2}, "Rh 4d": {"electrons_per_atom": 8.5, "centre_eV": -2.74, "lower_mark_eV": -4.7, "upper_mark_eV": -1.7}, "Pt 5d": {"electrons_per_atom": 9.0, "centre_eV": -3.92, "lower_mark_eV": -5.2, "upper_mark_eV": -2.5}, "Al 3p": {"electrons_per_atom": 2.1, "centre_eV": -3.22, "lower_mark_eV": -6.5, "upper_mark_eV": -0.4}}, "states_at_the_fermi_level_per_eV_per_atom": 0.64, "mean_states_per_eV_per_atom_in_ranges_from_the_fermi_level": {"−1.5 to 0 eV": 0.44, "−0.3 to 0 eV": 0.62, "0 to 0.3 eV": 0.65, "0 to 1.5 eV": 0.52}, "shares_at_the_fermi_level_percent": {"Al 3p": 37, "La 5d": 30, "Pt 5d": 11, "Rh 4d": 6, "La 4f": 3, "the rest": 13}, "states_at_the_fermi_level_per_eV_per_atom_of_its_element": {"La 5d": 0.97, "La 4f": 0.1, "Rh 4d": 0.36, "Pt 5d": 0.23, "Al 3p": 0.59}}, "ground_state": {"method": "r²SCAN", "program": "our DFT code", "energy_above_hull_meV_per_atom": 25, "magnetic_order": "none"}, "notes_on_the_results": {"notes": ["Within 1.5 eV of the Fermi level the density of states, per eV and atom and averaged over about 0.1 eV, is highest (0.67) at +0.10 eV. Within 1.5 eV of the Fermi level it is lowest (0.26) at −1.25 eV."]}, "run_times": {"this_property": ["Our DFT code, r²SCAN single point with density of states (10 atoms, 256 k-points, 1,575-point k-mesh for the density of states): 24 s on 16 vCPUs (AMD EPYC)."]}}